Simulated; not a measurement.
{"what": "The least recoil energy that knocks F off a surface, as in sputtering and in the ion step of plasma atomic layer etching", "surface": "bare TiN(100), then modified (N replaced by 3 F: 4 in the cell, or 5.6 per nm²)", "kick": "It's given to the F atom, along the outward normal.", "series": "Other records change the material, its ending, the modifier, its coverage, the kicked atoms or the angle.", "method": "Born–Oppenheimer molecular dynamics in plane-wave PAW DFT, with r²SCAN in VASP, a cutoff of 400 eV and no dipole correction. It has a shifted 2×2 mesh, Gaussian smearing of 0.2 eV, whose free energy it follows, and the PAW files F, N and Ti_pv.", "search": "The kicked atoms are given one common velocity, and the rest start still, at 0 K. Velocity Verlet moves them on VASP's forces, with no thermostat and a time step that keeps each move under about 0.1 Å. As bonds stretch, the electrons are solved again from spin-polarised starts, and a lower state is taken. A trial near the threshold then goes back to about where that state became the lower. The energy that it still gains is added to the outward motion of the kicked atoms and their ligands. A trial ends once the leading atom has turned back, or has come clear, with whatever it carries, by 2.5 Å more than the covalent radii's sum and at least 4 Å, or by 0.8 Å less once it's over the whole slab and pulled by under 0.2 eV/Å. One that does neither in 1.6 ps or 700 steps, or that nears the slab's next image, counts as not leaving. One that is clear counts as leaving if it has energy to spare. That is its kinetic energy along the normal, less the binding that remains and the numerical drift of the total energy, of which a hot molecule, or one with atoms that weren't kicked, is charged only its rise's share. The binding comes from the slab and the fragment calculated apart, each neutral and as it stands. Kicks are tried until one that takes it off and one that doesn't lie within 6%. That assumes that a stronger kick never does less, which can fail where the atom runs into others or can take them with it. Where that seemed likely, a weaker kick was tried too.", "limits": "This is one site and one direction, and counts only the first flight. What leaves is taken to be neutral, and the electrons stay in their lowest state that was found. Their total spin is free to change, which a real flight may be too quick for, and would then cost more. There are no vibrations, which would spread the threshold, and no spin–orbit coupling, which would lower it for a heavy open-shell atom. It isn't the ion energy at which sputtering begins, since an ion passes on only part of its energy, and that has to be turned outwards.", "check_against_measurements": "Three thresholds in r²SCAN were checked against electron-beam damage. A threshold's largest part is the energy to free an atom, which was checked by 24 elements' cohesive energies, without zero-point or spin–orbit terms. In r²SCAN those are a mean of 0.36 eV (6%) off, and the differences between elements 0.51 eV (25%), of which 94% have the right sign. The three thresholds meet the marks that were set beforehand, and those differences miss theirs, of 20%. Neither check has a surface of this sort, so it's unchecked.", "slab": "Ti₃₂F₁₂N₂₈, over 71 Å². The slab was cut from the bulk crystal, with 4 atomic layers. The lowest 2 are held at the bulk's places. The modified layer is the lowest, in r²SCAN+rVV10 in our DFT code, of those that learned potentials proposed after 16,860 trial structures. A plasma leaves a layer that is less ordered, and often thicker. Its lattice is r²SCAN+rVV10's, from our DFT code. Its free atoms were relaxed in r²SCAN in VASP, to a largest force of 0.04 eV/Å.", "threshold_in_r²SCAN": {"eV": 8.16, "between_eV": [7.894, 8.328], "found": "where the spare energy vanishes, by interpolation", "the_F_leaves_just_above_it_as": "F", "ratio_to_the_frozen_removal_energy": 1.32, "note": "After a kick of 7.894 eV, F comes clear, but too slowly along the normal to get away. It then still has 0.8 eV of sideways motion, and wasn't followed further, so it might bounce off, and a kick under this threshold remove it in the end."}, "doubts": ["Some of these results are doubtful; see the notes after them."], "the_kicked_atoms": {"about": "In r²SCAN, before the kick. Bonds are judged by distance, up to 1.25 times the covalent radii's sum, but none is counted between a compound's cations, and only one for an H on a non-metal. Bader's charges scatter by about 0.1 e between like atoms.", "kicked_mass_Da": 19.0, "depth_of_the_F_under_the_highest_atom_Å": 0.02, "bonds_to_the_rest_Å": {"F–Ti": [1.79]}, "Bader_charges_e": {"the_kicked_F": -0.63, "mean_of_the_atoms_that_hold_it": {"Ti": 2.07}}}, "frozen_removal_energy": {"about": "The energy to take the kicked atoms far away with every atom frozen, theirs and the slab's, as single points on the r²SCAN structure. The slab and the free atoms are each neutral, and each the lowest that a few starting spins led to. The other methods start from r²SCAN's electronic states, and only rVV10 has long-range dispersion. Nothing relaxes, so it's more than a desorption energy.", "eV": {"r²SCAN": 6.2, "r²SCAN+rVV10": 6.27, "PBEsol": 6.49, "RPBE": 5.95}, "the_methods": "agree that it costs energy", "spread_eV": 0.54, "spread_%_of_r²SCAN's": 8.8, "moments_in_r²SCAN_μB": {"free F": 1, "the slab that is left": 0.22}}, "trials_in_r²SCAN": [{"kick_eV": 7.894, "outcome": "F comes clear, but would fall back", "after_fs": 63, "steps_calculated": 45, "highest_rise_Å": 3.69, "kinetic_energy_along_the_normal_eV": 1.46, "binding_that_remains_eV": 1.73, "spare_eV": -0.39, "gained_by_changes_of_spin_state_eV": 0.04, "drift_of_the_total_energy_%_of_the_kick": 1.5}, {"kick_eV": 8.328, "outcome": "F leaves", "after_fs": 66, "steps_calculated": 57, "highest_rise_Å": 4.07, "kinetic_energy_along_the_normal_eV": 1.88, "binding_that_remains_eV": 1.57, "spare_eV": 0.25, "gained_by_changes_of_spin_state_eV": 0.03, "drift_of_the_total_energy_%_of_the_kick": 0.7}, {"kick_eV": 8.981, "outcome": "F leaves", "after_fs": 64, "steps_calculated": 51, "highest_rise_Å": 4.32, "kinetic_energy_along_the_normal_eV": 2.72, "binding_that_remains_eV": 1.48, "spare_eV": 1.15, "gained_by_changes_of_spin_state_eV": 0.02, "drift_of_the_total_energy_%_of_the_kick": 1.0}], "the_slowest_flight_that_left": {"about": "In r²SCAN, after the kick of 8.328 eV. The rise, the kinetic energy and the pull are along the normal, for the centre of mass of the kicked atoms with any ligands that hung on them, less any that have broken away. Their moment is that within the PAW spheres, which hold only part of it.", "columns": ["fs", "rise_Å", "kinetic_energy_eV", "the_cell's_potential_energy_eV", "pull_back_eV_per_Å", "moment_μB"], "rows": [[5.93, 0.54, 7.69, 0.6, 2.19, 0.0], [12.25, 1.07, 6.3, 1.77, 2.81, 0.0], [18.0, 1.51, 5.09, 2.71, 2.67, 0.0], [25.59, 2.02, 3.89, 3.62, 2.1, 0.1], [33.98, 2.51, 3.02, 4.27, 1.67, 0.24], [44.7, 3.07, 2.41, 4.79, 0.94, 0.3], [54.48, 3.53, 2.08, 5.13, 0.44, 0.35], [66.41, 4.07, 1.88, 5.37, 0.16, 0.39]], "hardest_pull_eV_per_Å": 2.86, "at_a_rise_of_Å": 1.25, "as_F_comes_clear": {"angle_from_the_normal_deg": 33, "kinetic_energy_of_its_sideways_motion_eV": 0.76, "kinetic_energy_of_the_slab_eV": 0.37, "largest_move_of_an_atom_of_the_slab_Å": 0.49}}, "least_energy_of_a_particle_that_could_give_the_kick": {"about": "By the kinematics of one elastic head-on collision, from the r²SCAN threshold. They hold only for one direct hit from behind the atom, as by an electron that has crossed a thin foil, and aren't thresholds for a plasma's ions.", "an_ion_eV": {"He": 14.2, "Ne": 8.17, "Ar": 9.34, "Kr": 13.5, "Xe": 18.5}, "an_electron_keV": 66.3}, "tests_of_the_method": {"The frozen removal energy in r²SCAN on a shifted 4×4 mesh": {"eV": 6.21, "difference_eV": 0.01, "difference_%": 0.1}}, "structure": {"about": "In Å, with atoms counted from 0.", "cell": [[8.449, 0.0, 0.0], [0.0, 8.449, 0.0], [0.0, 0.0, 22.9]], "symbols": ["Ti", "Ti", "Ti", "Ti", "Ti", "Ti", "Ti", "Ti", "N", "N", "N", "N", "N", "N", "N", "N", "Ti", "Ti", "Ti", "Ti", "Ti", "Ti", "Ti", "Ti", "N", "N", "N", "N", "N", "N", "N", "N", "Ti", "Ti", "Ti", "Ti", "Ti", "Ti", "Ti", "Ti", "N", "N", "N", "N", "N", "N", "N", "Ti", "Ti", "Ti", "Ti", "Ti", "Ti", "Ti", "Ti", "N", "N", "N", "N", "F", "N", "F", "F", "F", "F", "F", "F", "F", "F", "F", "F", "F"], "positions": [[2.112, 4.224, 2.0], [4.224, 6.336, 2.0], [2.112, 0.0, 2.0], [4.224, 2.112, 2.0], [6.336, 4.224, 2.0], [0.0, 6.336, 2.0], [6.336, 0.0, 2.0], [0.0, 2.112, 2.0], [4.224, 4.224, 2.0], [6.336, 6.336, 2.0], [4.224, 0.0, 2.0], [6.336, 2.112, 2.0], [0.0, 4.224, 2.0], [2.112, 6.336, 2.0], [0.0, 0.0, 2.0], [2.112, 2.112, 2.0], [4.224, 4.224, 4.112], [6.336, 6.336, 4.112], [4.224, 0.0, 4.112], [6.336, 2.112, 4.112], [0.0, 4.224, 4.112], [2.112, 6.336, 4.112], [0.0, 0.0, 4.112], [2.112, 2.112, 4.112], [6.336, 4.224, 4.112], [0.0, 6.336, 4.112], [6.336, 0.0, 4.112], [0.0, 2.112, 4.112], [2.112, 4.224, 4.112], [4.224, 6.336, 4.112], [2.112, 0.0, 4.112], [4.224, 2.112, 4.112], [6.337, 4.292, 6.12], [0.0, 6.336, 6.196], [6.336, -0.04, 6.389], [0.0, 2.112, 6.27], [2.112, 4.263, 6.389], [4.224, 6.336, 6.196], [2.112, -0.068, 6.119], [4.225, 2.112, 6.27], [-0.026, 4.239, 6.298], [2.112, 6.343, 6.202], [0.026, -0.015, 6.297], [2.112, 2.082, 6.277], [4.25, 4.239, 6.298], [4.198, -0.015, 6.297], [6.337, 2.142, 6.277], [0.138, 4.122, 8.411], [2.112, 4.325, 10.359], [-0.138, 0.099, 8.411], [2.112, 2.214, 8.39], [4.086, 4.122, 8.411], [6.336, 8.342, 10.361], [4.363, 0.099, 8.411], [6.337, 2.007, 8.391], [4.224, 2.111, 8.371], [6.336, -0.099, 8.426], [0.0, 2.111, 8.371], [2.112, 4.321, 8.425], [0.0, 6.335, 8.287], [6.336, 6.33, 6.202], [0.126, 4.253, 10.402], [2.112, 0.03, 8.356], [-0.127, -0.038, 10.401], [4.098, 4.253, 10.402], [2.112, 5.962, 11.086], [6.337, 4.193, 8.356], [4.224, 6.335, 8.287], [4.351, 8.411, 10.401], [6.336, 6.711, 11.102], [6.337, 10.294, 10.455], [2.112, 2.369, 10.453]], "held_atoms": [0, 1, 2, 3, 4, 5, 6, 7, 8, 9, 10, 11, 12, 13, 14, 15, 16, 17, 18, 19, 20, 21, 22, 23, 24, 25, 26, 27, 28, 29, 30, 31], "kicked_atoms": [65], "direction_of_the_kick": [0, 0, 1], "moves_of_over_0.2_Å_by_the_end_of_the_trial_at_8.328_eV": {"Ti 48": [0.0, 0.07, 0.48], "F 61": [0.07, 0.3, 0.11], "F 64": [-0.07, 0.3, 0.11], "F 65": [0.0, -1.42, 4.07]}}, "notes_on_the_results": {"doubts": ["At 7.894 eV much binding remained where the trajectory stopped, 1.73 eV (22% of the kick). That usually means that the fragment still shares charge with the slab, which r²SCAN exaggerates. Any further loss to the slab is neglected.", "At 8.328 eV much binding remained where the trajectory stopped, 1.57 eV (19% of the kick). That usually means that the fragment still shares charge with the slab, which r²SCAN exaggerates. Any further loss to the slab is neglected."]}, "run_times": ["r²SCAN relaxation in VASP (72 atoms): 2,357 s on 32 vCPUs (AMD EPYC).", "single point in VASP (r²SCAN), 7 runs (71 to 72 atoms): 189 to 3,810 s each on 32 vCPUs (AMD EPYC, Intel Xeon).", "single points of a free atom or molecule in VASP, in several spin states (r²SCAN) (1 atoms): 45 s on 16 vCPUs (AMD EPYC).", "a leg of a r²SCAN trajectory in VASP, 8 runs (72 atoms): 1,577 to 8,992 s each on 32 vCPUs (AMD EPYC, Intel Xeon).", "single points in VASP (r²SCAN, r²SCAN+rVV10, PBEsol, RPBE), 2 runs (71 to 72 atoms): 266 to 1,121 s each on 32 vCPUs (AMD EPYC).", "single points of a free atom or molecule in VASP, in several spin states (r²SCAN, r²SCAN+rVV10, PBEsol, RPBE) (1 atoms): 59 s on 16 vCPUs (AMD EPYC).", "r²SCAN single point in VASP, with Bader's charges by critic2 (72 atoms): 277 s on 32 vCPUs (AMD EPYC)."]}